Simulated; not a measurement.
{"formula": "CaScMg", "space_group": "P4/nmm", "property": "Bader charges", "method": {"name": "r²SCAN, with Bader's analysis of the density", "program": "our DFT code", "known_error": "In our tests on over 100 crystals, our DFT code's and VASP's mean charges of an element differed by 0.01 e in the median, and by about 0.3 e at most, in perchlorates, where our DFT code's match a calculation with all the electrons."}, "notes": ["A Bader charge is not an oxidation state: in a salt it's usually smaller, and in an alloy it also counts how the atoms share the space.", "Our own script averages the atoms' charges, and gives any maximum of the density on a bond between two like atoms of a non-metal or metalloid to those atoms.", "Electrons between the atoms, as in an electride, count as an atom's unless the density has a maximum there.", "The remaining notes are on the crystal's structure and ground state.", "r²SCAN can give a metal moments that are too large, or that the real one lacks, and can choose the wrong order."], "caution": "Some of these results are doubtful; see the notes after them.", "values": {"mean_charges_e": {"Ca": 0.93, "Sc": null, "Mg": -1.38}, "mean_basin_volumes_Å3": {"Ca": 24.2, "Sc": 20.7, "Mg": 41.3}, "electrons_outside_the_atoms_per_formula_unit": null}, "structure": {"origin_choice": 2, "cell": {"a": 3.744, "c": 12.581}, "sites": [["Ca", "2c", 0.25, 0.25, 0.1213], ["Sc", "2c", 0.25, 0.25, 0.428], ["Mg", "2c", 0.25, 0.25, 0.7037]], "relaxed_in": "r²SCAN", "starting_structure": "a calculated one from the Alexandria database"}, "ground_state": {"method": "r²SCAN", "program": "our DFT code", "energy_above_hull_meV_per_atom": 49, "magnetic_order": "antiferromagnetic"}, "notes_on_the_results": {"notes": ["The density has maxima away from the nuclei, whose 0.20 electrons per formula unit belong to no atom.", "Some are so faint that a small change of the density could remove them. Sc has +0.65 e with them and about +0.47 without, so its charge is not settled.", "The basins leave out 2% of the cell, where the density is under 0.001 electrons per bohr³ or belongs to no atom."]}, "run_times": {"this_property": ["Our DFT code, r²SCAN single point with Bader charges (12 atoms, 242 k-points, spin-polarised): 36 s on 16 vCPUs (AMD EPYC)."]}}